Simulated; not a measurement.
{"formula": "CsSb2S4", "space_group": "P-1", "property": "Seebeck coefficient against doping and temperature", "of": {"carriers": "holes"}, "method": {"name": "Boltzmann equation at a constant relaxation time, on r²SCAN's bands with spin–orbit coupling and without rVV10", "program": "The DFT code and BoltzTraP2 26.3.1", "known_error": "In our only tests with gaps over 1 eV in r²SCAN, on three oxides and TiCoSb, whose gaps reach 2.2 eV, it fell short of all 14 measured coefficients, typically by a third. Our checks add no k-points between the lines that a note describes, so a value can occasionally be off by several times what they show, above all where many bands cross near an edge, as in a supercell."}, "notes": ["Each mass is that of one parabolic band with as many holes and the same conductivity or Seebeck coefficient.", "The values without an axis are for grains of all orientations side by side. In so low a symmetry the axes are the conductivity's principal ones, which are found anew at each doping and temperature.", "While one sign of carrier conducts, the coefficient depends on how the relaxation time changes with energy, and not on its length. The second set of values has scattering in proportion to the density of states, which in doped crystals missed measurements by more, nearly always falling short, and sometimes had the wrong sign.", "The highest power factor is sought among the dopings of 10¹⁷ to 10²¹ per cm³ that give the coefficient the carriers' own sign, and leave the Fermi level within 0.5 eV of the gap.", "Doping only moves the Fermi level in the static crystal's bands, which is crude at 10²¹ per cm³. Phonon drag and polarons are left out, and whether the crystal can be so doped or so heated isn't calculated.", "The remaining notes are on the crystal's structure and ground state.", "The gap in r²SCAN+rVV10 is typically 20 to 30% too narrow, by our tests."], "structure": {"cell": {"a": 6.383, "b": 6.738, "c": 9.598, "alpha": 80.46, "beta": 88.55, "gamma": 75.43}, "sites": [["Cs", "2i", 0.177, 0.1653, 0.0667], ["Sb", "2i", 0.1612, 0.1842, 0.5468], ["Sb", "2i", 0.4195, 0.5952, 0.6763], ["S", "2i", 0.0863, 0.4779, 0.7154], ["S", "2i", 0.2068, 0.8445, 0.4072], ["S", "2i", 0.3142, 0.928, 0.7644], ["S", "2i", 0.4084, 0.577, 0.0759]], "relaxed_in": "r²SCAN+rVV10", "starting_structure": "a calculated one from the Materials Project"}, "values": {"net_doping_per_cm3": [1e+18, 1e+19, 1e+20, 1e+21], "seebeck_coefficient_microvolt_per_K": {"300 K": [544, 346, 162, 51], "600 K": [639, 441, 249, 88], "900 K": [692, 495, 300, 120]}, "seebeck_coefficient_with_scattering_by_density_of_states_microvolt_per_K": {"300 K": [501, 304, 118, -11], "600 K": [574, 376, 181, 16], "900 K": [621, 426, 229, 50]}, "seebeck_coefficient_by_axis_microvolt_per_K": {"best conducting": {"300 K": [536, 339, 154, 65], "600 K": [637, 440, 256, 98], "900 K": [703, 506, 310, 124]}, "second": {"300 K": [550, 353, 170, 30], "600 K": [639, 441, 239, 68], "900 K": [673, 478, 281, 104]}, "third": {"300 K": [549, 351, 164, 53], "600 K": [644, 446, 254, 99], "900 K": [705, 508, 313, 141]}}, "conductivity_over_relaxation_time_1e18_per_ohm_m_s": {"300 K": [0.022, 0.22, 2.2, 17], "600 K": [0.02, 0.2, 1.9, 14], "900 K": [0.016, 0.16, 1.5, 12]}, "conductivity_over_relaxation_time_by_axis_1e18_per_ohm_m_s": {"best conducting": {"300 K": [0.031, 0.31, 3.0, 26], "600 K": [0.026, 0.26, 2.5, 21], "900 K": [0.021, 0.21, 2.1, 17]}, "second": {"300 K": [0.025, 0.25, 2.6, 18], "600 K": [0.024, 0.24, 2.3, 14], "900 K": [0.018, 0.18, 1.7, 12]}, "third": {"300 K": [0.01, 0.1, 1.1, 8.4], "600 K": [0.0095, 0.095, 0.93, 7.1], "900 K": [0.0078, 0.078, 0.76, 6.2]}}, "undoped_seebeck_coefficient_microvolt_per_K": {"900 K": -375}, "undoped_seebeck_coefficient_with_scattering_by_density_of_states_microvolt_per_K": {"900 K": -613}, "undoped_seebeck_coefficient_by_axis_microvolt_per_K": {"best conducting": {"900 K": -632}, "second": {"900 K": 239}, "third": {"900 K": -69}}, "undoped_conductivity_over_relaxation_time_1e18_per_ohm_m_s": {"900 K": 0.00093}, "undoped_conductivity_over_relaxation_time_by_axis_1e18_per_ohm_m_s": {"best conducting": {"900 K": 0.0019}, "second": {"900 K": 0.00062}, "third": {"900 K": 0.00032}}, "undoped_carriers_of_each_sign_per_cm3": {"900 K": 1.8e+16}, "fermi_level_below_the_valence_band_top_eV": {"300 K": [-0.1, -0.04, 0.04, 0.2], "600 K": [-0.26, -0.14, -0.01, 0.17], "900 K": [-0.45, -0.27, -0.08, 0.14]}, "conductivity_mass_in_electron_masses": {"300 K": [1.3, 1.3, 1.3, 1.6], "600 K": [1.4, 1.4, 1.5, 2.0], "900 K": [1.8, 1.8, 1.9, 2.4]}, "seebeck_mass_in_electron_masses": {"300 K": [1.5, 1.5, 1.5, 1.7], "600 K": [1.5, 1.5, 1.6, 1.6], "900 K": [1.6, 1.6, 1.6, 1.5]}, "highest_power_factor_over_relaxation_time_1e10_W_per_m_K2_s": {"300 K": null, "600 K": 15, "900 K": 20}, "doping_at_that_power_factor_per_cm3": {"300 K": null, "600 K": 4e+20, "900 K": 5e+20}, "seebeck_coefficient_at_that_power_factor_microvolt_per_K": {"300 K": null, "600 K": 155, "900 K": 177}, "with_a_coefficient_of_at_least_100_microvolt_per_K": {"highest_power_factor_over_relaxation_time_1e10_W_per_m_K2_s": {"300 K": null}, "doping_at_that_power_factor_per_cm3": {"300 K": null}, "seebeck_coefficient_at_that_power_factor_microvolt_per_K": {"300 K": null}}, "gap_of_these_bands_eV": 1.46}, "ground_state": {"method": "r²SCAN+rVV10", "program": "dft", "energy_above_hull_meV_per_atom": 0, "magnetic_order": "none"}, "notes_on_the_results": {"notes": ["The bands have a gap of 1.46 eV, against a gap of 1.47 eV without spin–orbit coupling.", "Within 0.3 eV of their top, the valence bands have maxima at the zone-boundary point k = (0, 0, 0.5) (one valley), at a point near k = (0.52, 0.15, 0.38) (2 valleys, 0.14 eV lower) and at Γ (one valley, 0.28 eV lower). Here k is in the reciprocal axes of the conventional cell. Valleys with a barrier of under 15 meV between them count as one. Where two bands cross, the interpolation can make the crossing look like a valley.", "The sums count the calculated bands' states within 1.2 eV of the band edges, with BoltzTraP2's limit on the Fermi function's argument (fd._FD_XMAX) set to 60. For the second set, our script finds the mean squared velocity at each energy in bins of 0.005 meV, on up to eight randomly shifted k-meshes.", "BoltzTraP2 interpolated the bands from 1,017 k-points that symmetry leaves distinct, and misses further points near the edges by about 1 meV. The crystal's lattice planes lie up to 9.5 Å apart, so each k-point near a band edge was put on a line of 12 across the zone, at right angles to those planes. As a check, the sums were repeated with lines of half as many, and with a Fourier series that is smoother from one line to the next, each time with other random shifts. That changes the given tables of Seebeck coefficients and conductivities by 4% or less, with a coefficient's size taken as at least 86 μV/K and at most 500. Any that it changes by over 5%, or doesn't give, is null, as is an axis's coefficient wherever its conductivity is. So is any mass or power factor that rests on one, or itself changes by over 10%, or whose best doping isn't settled.", "The undoped values hang on the gap, and the coefficient above all on the assumption that electrons and holes have the same relaxation time. At 900 K they hold only for a perfect crystal, since a real one's defects can outnumber so few carriers. At 300 and 600 K so few carriers cross the gap that they aren't given."]}, "run_times": {"this_property": ["r²SCAN single point (14 atoms, 24 k-points): 10 s on 4 vCPUs (AMD EPYC).", "r²SCAN single point (14 atoms, 120 k-points): 11 s on 16 vCPUs (AMD EPYC).", "r²SCAN single point with band energies, 2 runs (14 atoms, 24 k-points): 11 s (bands at 44 k-points) and 16 s (bands at 115 k-points) on 16 vCPUs (AMD EPYC).", "r²SCAN single point with band energies, 2 runs (14 atoms, 24 k-points, bands at 15 k-points): 13 to 15 s each on 4 vCPUs (AMD EPYC).", "r²SCAN+SOC single point with band energies, 3 runs (14 atoms, 24 k-points): from 20 s (bands at 61 k-points) to 1.8 min (bands at 206 k-points) on 16 vCPUs (AMD EPYC), summing to 2.8 min.", "r²SCAN+SOC single point with band energies, 3 runs (14 atoms, 24 k-points): from 75 s (bands at 221 k-points) to 94 s (bands at 222 k-points) on 16 vCPUs (Intel Xeon), summing to 4.3 min.", "BoltzTraP2, band interpolation and Boltzmann transport, 3 runs (14 atoms, 9 bands): from 29 s (1,017 irreducible k-points) to 37 s (675 irreducible k-points) on 4 vCPUs (AMD EPYC), summing to 1.7 min.", "BoltzTraP2, band interpolation and search for valleys (14 atoms, 9 bands, 358 irreducible k-points): 3 s on 4 vCPUs (Intel Xeon).", "Together these used 2.2 vCPU-hours."]}}